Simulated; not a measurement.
{"material": "P-6m2 NbN(10-10) on Fm-3m HoS(100)", "family": "joints between two conductors", "design": {"substrate": "HoS", "film": "NbN P-6m2", "fit": 1}, "method": "One abrupt interface between two stoichiometric slabs in vacuum, at 0 K, with the film strained to the substrate. Indices are on the axes of each space group's standard setting. Each crystal was relaxed beforehand in r²SCAN+rVV10 in VASP. The learned potential PET-MAD ranked its faces and endings, and with D3 chose the arrangement, and but for magnetic metals and some other magnets set the film's thinning and inner displacements and each slab's far face, which DFT holds as they are. r²SCAN+rVV10 in our DFT code (PAW, 480 eV, dipole correction) relaxed up to 6 Å on each side of the interface, and the same atoms of each slab alone, for up to three pairs of endings. The values are those of the pair with the highest work of separation less the cost of its two cuts, which is the potential's less what the bare slabs gain in DFT.", "check_against_measurements": {"summary": "The works were compared with published values for 30 pairs. The 6 pairs of solid elements, whose values rest on estimated surface energies, were 0.27 J/m² off (root mean square), but the 24 of a metal on a carbide, nitride or boride, mostly measured as liquid drops and then raised by 28% (the median by which the solid metals' calculated surface energies exceed their liquids' measured surface tensions), were 1.3 J/m² too high on average, and their differences hardly beat predicting none (1.15 against 1.26 J/m²). The work functions of 41 faces, nearly all of elements, were 0.31 eV off, and 0.11 eV too low on average. Works between other compounds, and the distance, are unchecked. About a fifth of the library was added after this comparison: most of its magnets, ordered alloys and semimetals, every crystal of over 24 atoms, and those with Pr, Nd or a noble gas.", "properties": {"work of separation": {"bar": "missed, with an error in a change of 1.18 J/m², against a bar of 0.45 and 1.44 for predicting no change", "least_change_taken_as_resolved": "1.45 J/m²"}, "contact potential": {"bar": "missed, with an error in a change of 0.41 eV, against a bar of 0.30 and 0.82 for predicting no change", "least_change_taken_as_resolved": "0.45 eV"}}}, "warnings": ["The 4f electrons of Ho are held in the core, as for a trivalent atom, by pslibrary's PAW files with an added f projector that was set by agreement with VASP.", "Nothing tests how far the two crystals would react in time, or whether this interface could be grown. Other faces, endings or oxygen contents can give very different values."], "caution": "Some of these results are doubtful; see the notes after them.", "substrate": {"formula": "HoS", "space_group": "Fm-3m", "lattice_lengths_A": [5.457, 5.457, 5.457], "face": "(100)", "cells_in_the_ending": 1, "outer_planes_before_relaxing": "HoS, HoS at 2.7 Å", "on_the_relaxed_bare_face": "each element's outermost atom lies at a depth of 0.0 Å for S and 0.3 Å for Ho", "bare_work_function_eV": 2.33}, "film": {"formula": "NbN", "space_group": "P-6m2", "lattice_lengths_A": [2.948, 2.948, 2.873], "face": "(10-10)", "cells_in_the_ending": 1, "outer_planes_before_relaxing": "N, Nb at 0.9 Å, N at 2.6 Å", "on_the_relaxed_bare_face": "each element's outermost atom lies at a depth of 0.0 Å for N and 0.6 Å for Nb", "note": "The lattice lengths are the unstrained crystal's, and the bare levels the strained film's.", "bare_work_function_eV": 5.69}, "fit": "9 cells of NbN(10-10) on 5 of HoS(100), with [1-210] along [01-3], in 74.5 Å² and 140 atoms; the film is strained by +0.1% and −2.4% in the plane and +0.7% along its normal", "values": {"work_of_separation_J_per_m2": 2.02, "shortest_distance_across_A": 2.23, "contact_potential_eV": 3.36}, "standard_errors": {}, "definitions": {"work_of_separation_J_per_m2": "The energy to part the interface into two relaxed slabs, with the film still strained.", "shortest_distance_across_A": "The shortest distance between an atom of the substrate and one of the film.", "contact_potential_eV": "The film's work function less the substrate's, on the bare faces that join."}, "search": ["the learned potential PET-MAD, with D3's dispersion, relaxed 32 placings, and has a work of separation of 2.29 J/m² for this one", "HoS ends, before relaxing and in one cell of its face, in HoS, HoS at 2.7 Å", "NbN ends, before relaxing and in one cell of its face, in N, Nb at 0.9 Å, N at 2.6 Å", "the potential has no spin, and was given Y in place of Ho"], "other_endings": [], "bonding": "shortest distance across 2.23 Å (N–Ho, the film's atom first); contacts within 1.17 times their covalent radii and 0.7 Å of both atoms' shortest: N–Ho 12.1 per nm² at 2.23–2.69 Å", "structure": {"cell_A": [[3.859, 7.718, 0.0], [-7.718, 3.859, 0.0], [0.0, 0.0, 38.4]], "symbols": "Ho S Ho S Ho S Ho S Ho S Ho S Ho S Ho S Ho S Ho S Ho S Ho S Ho S Ho S Ho S Ho S Ho S Ho S Ho S Ho S Ho S Ho S Ho S Ho S Ho S Nb N Nb N Nb N Nb N Nb N Nb N Nb N Nb N Nb N Nb N Nb N Nb N Nb N Nb N Nb N Nb N Nb N Nb N Nb N Nb N Nb N Nb N Nb N Nb N Nb N Nb N Nb N Nb N Nb N Nb N Nb N Nb N Nb N Nb N Nb N Nb N Nb N Nb N Nb N Nb N Nb N Nb N Nb N Nb N Nb N", "substrate_atoms": 50, "positions_from_the_learned_potential_A": [[-3.86, 3.86, 7.0], [-1.93, 5.79, 6.68], [-1.93, 5.79, 9.56], [-3.86, 3.86, 9.63], [-3.86, 3.86, 12.35], [-1.93, 5.79, 12.35], [-1.92, 5.79, 15.06], [-3.86, 3.86, 15.2], [-3.87, 3.86, 18.38], [-1.93, 5.79, 17.78], [-3.86, 7.72, 7.0], [-1.93, 9.65, 6.68], [-1.93, 9.65, 9.56], [-3.86, 7.72, 9.63], [-3.86, 7.72, 12.35], [-1.93, 9.65, 12.35], [-1.94, 9.65, 15.06], [-3.86, 7.72, 15.2], [-3.91, 7.63, 18.65], [-1.96, 9.65, 17.78], [-0.0, 0.0, 7.0], [-5.79, 5.79, 6.68], [-5.79, 5.79, 9.56], [-0.0, 0.0, 9.63], [0.0, 0.0, 12.35], [-5.79, 5.79, 12.35], [-5.79, 5.79, 15.05], [-0.0, 0.0, 15.2], [-7.66, 3.83, 18.62], [-5.79, 5.8, 17.77], [-0.0, 3.86, 7.0], [1.93, 5.79, 6.68], [1.93, 5.79, 9.56], [-0.0, 3.86, 9.63], [-0.0, 3.86, 12.35], [1.93, 5.79, 12.35], [1.93, 5.79, 15.09], [0.0, 3.86, 15.2], [-0.08, 3.91, 18.63], [1.91, 5.8, 17.84], [-0.0, 7.72, 7.0], [-1.93, 1.93, 6.68], [-1.93, 1.93, 9.56], [-0.0, 7.72, 9.63], [-0.0, 7.72, 12.35], [-1.93, 1.93, 12.35], [-1.93, 1.93, 15.05], [-0.0, 7.72, 15.2], [0.02, 7.81, 18.63], [-1.93, 1.92, 17.77], [-4.55, 5.82, 31.72], [-3.91, 3.89, 30.84], [-5.19, 4.53, 29.16], [-4.55, 2.6, 28.28], [-4.55, 5.82, 26.58], [-3.9, 3.89, 25.71], [-5.19, 4.53, 23.99], [-4.55, 2.6, 23.13], [-5.83, 3.24, 21.41], [-3.91, 3.89, 20.6], [-3.26, 8.39, 31.72], [-2.62, 6.46, 30.84], [-3.91, 7.11, 29.16], [-3.26, 5.18, 28.28], [-3.26, 8.39, 26.58], [-2.62, 6.46, 25.71], [-3.91, 7.1, 24.0], [-3.27, 5.18, 23.13], [-4.56, 5.82, 21.4], [-2.68, 6.53, 20.65], [-5.84, 3.25, 31.72], [-1.34, 9.04, 30.84], [-2.62, 9.68, 29.16], [-1.98, 7.75, 28.28], [-5.84, 3.25, 26.58], [-1.33, 9.04, 25.71], [-2.62, 9.68, 24.0], [-1.98, 7.75, 23.17], [-3.24, 8.41, 21.48], [-1.28, 8.96, 20.66], [-1.98, 4.53, 31.72], [-1.34, 2.6, 30.84], [-2.62, 3.25, 29.16], [-1.98, 1.32, 28.28], [-1.98, 4.53, 26.58], [-1.33, 2.61, 25.71], [-2.62, 3.25, 23.99], [-1.99, 1.33, 23.15], [-3.26, 1.95, 21.4], [-1.27, 2.66, 20.65], [-0.69, 7.11, 31.72], [-0.05, 5.18, 30.84], [-1.34, 5.82, 29.16], [-0.69, 3.89, 28.28], [-0.69, 7.11, 26.58], [-0.05, 5.18, 25.71], [-1.33, 5.82, 24.0], [-0.69, 3.89, 23.15], [-1.98, 4.54, 21.4], [-0.06, 5.14, 20.6], [-3.26, 1.96, 31.72], [1.24, 7.75, 30.84], [-0.05, 8.39, 29.16], [0.59, 6.46, 28.28], [-3.26, 1.96, 26.58], [1.24, 7.75, 25.71], [-0.04, 8.39, 24.0], [0.6, 6.45, 23.13], [-0.71, 7.08, 21.48], [1.22, 7.75, 20.6], [0.59, 3.25, 31.72], [-6.48, 5.18, 30.84], [-0.05, 1.96, 29.16], [-7.12, 3.89, 28.28], [0.6, 3.25, 26.58], [-6.48, 5.18, 25.71], [-0.05, 1.96, 24.01], [-7.12, 3.88, 23.15], [-0.7, 0.69, 21.48], [-6.55, 5.12, 20.65], [1.88, 5.82, 31.72], [-5.19, 7.75, 30.84], [1.24, 4.53, 29.16], [-5.84, 6.46, 28.28], [1.88, 5.82, 26.58], [-5.19, 7.75, 25.71], [1.24, 4.53, 23.99], [-5.83, 6.45, 23.15], [0.6, 3.22, 21.49], [-5.17, 7.73, 20.6], [-0.69, 0.68, 31.72], [-3.91, 10.32, 30.84], [2.52, 7.11, 29.16], [-4.55, 9.04, 28.28], [-0.69, 0.68, 26.58], [-3.9, 10.32, 25.71], [2.52, 7.1, 23.99], [-4.56, 9.04, 23.13], [1.88, 5.81, 21.36], [-3.89, 10.35, 20.6]], "relaxed_positions_A": [[-3.86, 3.86, 7.0], [-1.93, 5.79, 6.68], [-1.93, 5.79, 9.56], [-3.86, 3.86, 9.63], [-3.86, 3.86, 12.35], [-1.93, 5.79, 12.35], [-1.93, 5.79, 15.08], [-3.86, 3.86, 15.17], [-3.87, 3.86, 18.3], [-1.92, 5.82, 17.76], [-3.86, 7.72, 7.0], [-1.93, 9.65, 6.68], [-1.93, 9.65, 9.56], [-3.86, 7.72, 9.63], [-3.86, 7.72, 12.35], [-1.93, 9.65, 12.35], [-1.93, 9.65, 15.08], [-3.86, 7.72, 15.16], [-3.93, 7.6, 18.57], [-1.96, 9.63, 17.76], [-0.0, 0.0, 7.0], [-5.79, 5.79, 6.68], [-5.79, 5.79, 9.56], [-0.0, 0.0, 9.63], [0.0, 0.0, 12.35], [-5.79, 5.79, 12.35], [-5.79, 5.79, 15.08], [-0.0, 0.0, 15.16], [-7.61, 3.8, 18.55], [-5.81, 5.81, 17.76], [-0.0, 3.86, 7.0], [1.93, 5.79, 6.68], [1.93, 5.79, 9.56], [-0.0, 3.86, 9.63], [0.0, 3.86, 12.35], [1.93, 5.79, 12.35], [1.93, 5.79, 15.11], [-0.0, 3.86, 15.16], [-0.12, 3.94, 18.55], [1.92, 5.8, 17.82], [-0.0, 7.72, 7.0], [-1.93, 1.93, 6.68], [-1.93, 1.93, 9.56], [-0.0, 7.72, 9.63], [0.0, 7.72, 12.35], [-1.93, 1.93, 12.35], [-1.94, 1.93, 15.08], [-0.0, 7.72, 15.16], [0.06, 7.85, 18.56], [-1.91, 1.92, 17.76], [-4.55, 5.81, 31.67], [-3.9, 3.88, 30.79], [-5.19, 4.53, 29.11], [-4.55, 2.6, 28.24], [-4.55, 5.81, 26.53], [-3.9, 3.88, 25.66], [-5.19, 4.53, 23.95], [-4.54, 2.6, 23.08], [-5.82, 3.24, 21.36], [-3.9, 3.88, 20.53], [-3.26, 8.39, 31.67], [-2.62, 6.46, 30.79], [-3.9, 7.1, 29.11], [-3.26, 5.17, 28.24], [-3.26, 8.39, 26.53], [-2.62, 6.46, 25.66], [-3.91, 7.1, 23.95], [-3.26, 5.17, 23.08], [-4.55, 5.81, 21.35], [-2.7, 6.52, 20.62], [-5.83, 3.24, 31.67], [-1.33, 9.03, 30.79], [-2.62, 9.67, 29.11], [-1.98, 7.74, 28.24], [-5.83, 3.24, 26.53], [-1.33, 9.03, 25.66], [-2.62, 9.68, 23.95], [-1.97, 7.74, 23.11], [-3.23, 8.41, 21.42], [-1.25, 8.96, 20.63], [-1.98, 4.53, 31.67], [-1.33, 2.6, 30.79], [-2.62, 3.24, 29.11], [-1.98, 1.31, 28.24], [-1.97, 4.53, 26.53], [-1.33, 2.6, 25.66], [-2.62, 3.24, 23.94], [-1.98, 1.31, 23.09], [-3.25, 1.95, 21.35], [-1.26, 2.67, 20.62], [-0.69, 7.1, 31.67], [-0.05, 5.17, 30.79], [-1.33, 5.81, 29.11], [-0.69, 3.88, 28.24], [-0.69, 7.1, 26.53], [-0.04, 5.17, 25.66], [-1.33, 5.81, 23.95], [-0.69, 3.89, 23.1], [-1.98, 4.53, 21.36], [-0.05, 5.13, 20.55], [-3.26, 1.95, 31.67], [1.24, 7.74, 30.79], [-0.05, 8.38, 29.11], [0.6, 6.46, 28.24], [-3.26, 1.95, 26.53], [1.24, 7.74, 25.66], [-0.04, 8.39, 23.95], [0.61, 6.45, 23.07], [-0.71, 7.08, 21.41], [1.2, 7.75, 20.56], [0.6, 3.24, 31.67], [-6.48, 5.17, 30.79], [-0.05, 1.95, 29.11], [-7.12, 3.88, 28.24], [0.6, 3.24, 26.53], [-6.47, 5.17, 25.66], [-0.04, 1.95, 23.96], [-7.12, 3.88, 23.1], [-0.7, 0.69, 21.42], [-6.54, 5.1, 20.62], [1.88, 5.81, 31.67], [-5.19, 7.74, 30.79], [1.24, 4.53, 29.11], [-5.83, 6.46, 28.24], [1.88, 5.81, 26.53], [-5.19, 7.74, 25.66], [1.25, 4.53, 23.95], [-5.82, 6.45, 23.09], [0.61, 3.21, 21.42], [-5.15, 7.73, 20.55], [-0.69, 0.67, 31.67], [-3.9, 10.31, 30.79], [2.53, 7.1, 29.11], [-4.55, 9.03, 28.24], [-0.69, 0.67, 26.53], [-3.9, 10.32, 25.66], [2.52, 7.09, 23.95], [-4.55, 9.04, 23.07], [1.89, 5.81, 21.31], [-3.89, 10.36, 20.55]], "largest_force_eV_per_A": 0.035}, "notes_on_the_results": {"known_limit": "Where our DFT code holds a lanthanide's 4f shell in the core, it uses pslibrary's PAW files with an added f projector. That projector was set by agreement with VASP, so a repeat in VASP isn't wholly independent. "}, "run_times": ["structure search with the learned potential PET-MAD and D3 (140 atoms): 305 s on 16 vCPUs (AMD EPYC).", "r²SCAN+rVV10 relaxation of a slab in our DFT code, 3 runs (50 to 140 atoms): 49 to 306 s each on 16 vCPUs (AMD EPYC, Intel Xeon).", "r²SCAN+rVV10 single point of a slab in our DFT code, 3 runs (50 to 140 atoms): 49 to 297 s each on 16 vCPUs (AMD EPYC)."]}